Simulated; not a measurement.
{"formula": "BiOCl", "space_group": "P4/nmm", "property": "point defect", "of": {"defect": "F on O's site"}, "method": {"name": "HSE06 supercell at one k-point, with the atoms held where r²SCAN+rVV10 left them after a search in PBEsol, and corrected for its size", "program": "VASP 6.6.1, with our DFT code for the band gap and the permittivities, and pydefect 0.10.1 for the correction"}, "notes": ["Charges from +1 to −3 were calculated, in a supercell of 48 atoms whose images lie 10.7 Å apart. There, at one mean-value k-point, away from Γ, VASP relaxed 23 defect structures with PBEsol, and then, with r²SCAN+rVV10, the best at each charge that the defect held. A relaxation stops, often at its first step in the second functional, once it is predicted to gain under 4 meV more in the first or 8 meV in the second, and that gain is counted. One that runs out of steps may have up to 50 meV left. The size correction (after Kumagai and Oba) uses a static permittivity of 12 to 59 by axis.", "Only the nearest neighbours are listed, so longer bonds may be left out.", "A shallow level's depth isn't the hybrid's own, since the model takes its mass and permittivity from the study in r²SCAN. In such a compound of Bi, HSE06's gap may be too wide as well as too narrow, and the levels' depths err with it.", "The remaining notes are on the crystal's structure and ground state.", "Without spin–orbit coupling, a wide gap in r²SCAN+rVV10 of an oxide of Bi is typically within about 10% of the measured edge of absorption.", "With spin–orbit coupling a gap in r²SCAN+rVV10 is usually too narrow, so it needn't be nearer the real one than the gap without."], "structure": {"origin_choice": 2, "cell": {"a": 3.887, "c": 7.377}, "sites": [["Bi", "2c", 0.25, 0.25, 0.17], ["O", "2a", 0.75, 0.25, 0], ["Cl", "2c", 0.25, 0.25, 0.6492]], "relaxed_in": "r²SCAN+rVV10", "starting_structure": "a measured one from the Crystallography Open Database"}, "values": {"host_band_gap_eV": 3.58, "stable_charges": [1, 0], "transition_levels": [{"charges": "+1/0", "above_valence_band_eV": 3.58, "below_conduction_band_eV": 0.0, "kind": "shallow donor"}]}, "ground_state": {"method": "r²SCAN+rVV10", "program": "our DFT code", "energy_above_hull_meV_per_atom": 0, "magnetic_order": "none"}, "notes_on_the_results": {"notes": ["VASP then ran HSE06 on two of the defect's structures and on the perfect cell, with the atoms held. Those are the states that were stable in r²SCAN or might become so, and the hybrid hasn't tested any other charge. The valence-band top is the perfect cell's highest level, moved by r²SCAN's step from its k-point to the true top, and the gap of 3.6 eV is HSE06's by our DFT code. These values leave out spin–orbit coupling, which narrows the ground state's gap by 0.33 eV.", "As the Fermi level rises through the gap, the defect's charge goes from +1 to 0. (+1/0) is shallow: no deeper state of its electron was found, and a hydrogen-like model with a calculated band mass of 0.36 free-electron masses binds it by under 0.01 eV. No negative state was found to be stable in the gap.", "Counting from the valence-band top, the study from r²SCAN+rVV10's energies, in the same gap, has (+1/0) shallow, under 0.01 eV from the conduction-band bottom by a hydrogen-like model.", "At a charge of +1, it has 4 Bi at 2.45 Å and 4 O at 2.72 Å, where O had 4 Bi at 2.31 Å and 4 O at 2.75 Å."], "on_the_method": {"known_error": "Twenty donors' levels were 0.13 eV from measured ones on average, but the eight deeper than 0.1 eV were 0.3 off and the worst 1.2."}}, "run_times": {"this_property": ["Our DFT code, r²SCAN single point, 2 runs (6 atoms): 3 s (72 k-points) and 6 s (384 k-points) on 4 vCPUs (AMD EPYC).", "Our DFT code, r²SCAN single point with band energies, 4 runs (6 atoms, 72 k-points): from 4 s (bands at 10 k-points) to 7 s (bands at 51 k-points) on 4 vCPUs (AMD EPYC), summing to 22 s.", "Our DFT code, HSE06 single point with band energies (6 atoms, 75 k-points, bands at 4 k-points): 16 s on 16 vCPUs (AMD EPYC).", "Our DFT code, r²SCAN single point with band energies (6 atoms, 216 k-points, bands at 4 k-points): 6 s on 4 vCPUs (AMD EPYC).", "Our DFT code, r²SCAN DFPT Γ-point phonons, permittivity and Born charges with their ground state (6 atoms, 72 k-points, further k-points of its own for the field's response): 26 s on 4 vCPUs (AMD EPYC).", "Our DFT code, r²SCAN DFPT Γ-point phonons with their ground state (6 atoms, 300 k-points): 18 s on 16 vCPUs (AMD EPYC).", "pydefect, finite-size charge corrections, 28 runs: 1 to 4 s each on 4 vCPUs (AMD EPYC), summing to 67 s.", "Its runs, timed or not, include those on the perfect crystal, and the semilocal search for the defect's structures."]}}